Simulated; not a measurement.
{"formula": "AuSb2P", "space_group": "Pmm2", "property": "band gap", "method": {"name": "HSE06, without phonons or spin–orbit coupling, but for the values that name the coupling", "program": "dft", "known_error": "In our tests HSE06 closed several narrow gaps, of up to 0.3 eV, and an optical one of 0.75 eV. A zero can also be false where the real crystal has a lower symmetry."}, "structure": {"cell": {"a": 3.83, "b": 5.61, "c": 4.29}, "sites": [["Au", "1a", 0, 0, 0], ["Sb", "1b", 0, 0.5, 0.0492], ["Sb", "1c", 0.5, 0, 0.5033], ["P", "1d", 0.5, 0.5, 0.4516]], "relaxed_in": "r²SCAN", "starting_structure": "a calculated one from the Alexandria database"}, "values": {"band_gap_eV": 0.0, "band_gap_with_spin_orbit_eV": 0.0}, "ground_state": {"method": "r²SCAN", "program": "dft", "energy_above_hull_meV_per_atom": 101, "band_gap_eV": 0.0, "band_gap_with_spin_orbit_eV": 0.0, "magnetic_order": "none"}, "notes_on_the_results": {"notes": ["When HSE06 is made self-consistent with spin–orbit coupling, there is still no gap."]}, "run_times": {"this_property": ["HSE06 single point with band energies (4 atoms, 245 k-points, bands at 10 k-points): 18 s on 16 vCPUs (AMD EPYC).", "r²SCAN+SOC single point with band energies (4 atoms, 300 k-points, with a search for the band edges over many further k-points): 20 s on 16 vCPUs (AMD EPYC).", "HSE06+SOC single point with band energies (4 atoms, 245 k-points, bands at 5 k-points): 2.0 min on 16 vCPUs (AMD EPYC).", "Together these used 42 vCPU-minutes."]}}